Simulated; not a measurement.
{"formula": "CdSiP2", "space_group": "I-42d", "property": "the elastic constants, and the bulk, shear and Young's moduli, in a hybrid", "method": {"name": "small strains in a hybrid, starting from the crystal as relaxed in r²SCAN0", "program": "dft", "run_in": "r²SCAN0", "as_run": ["The DFT code strained the relaxed crystal in r²SCAN0. Its stresses are corrected for a coarse k-mesh by runs of r²SCAN."], "in_general": "The crystal is strained slightly along each independent direction, in the hybrid that relaxed it and its own magnetic order. Each cell's atoms are relaxed on a coarse k-mesh, and r²SCAN's change of stress on a fine one corrects for that, except in a magnetic or correlated insulator, or where a strain nearly closes r²SCAN's gap. The moduli are Hill's means at 0 K. The DFT code relaxes the crystal and each strained cell's atoms, and gives the stresses. Our own scripts combine them and fit the constants."}, "notes": ["The DFT code strained the relaxed crystal in r²SCAN0. Its stresses are corrected for a coarse k-mesh by runs of r²SCAN."], "structure": {"cell": {"a": 5.677, "c": 10.436}, "sites": [["Cd", "4a", 0, 0, 0], ["Si", "4b", 0, 0, 0.5], ["P", "8d", 0.2968, 0.25, 0.125]], "relaxed_in": "r²SCAN0", "starting_structure": "a calculated one from the Open Quantum Materials Database"}, "values": {"bulk_modulus_in_GPa": 89, "shear_modulus_in_GPa": 46, "Young's_modulus_in_GPa": 117}, "notes_on_the_results": {"notes": ["Elastic constants in GPa (atoms relaxed under strains of about 1%, x along a and y in the plane of a and b): C₁₁ = 136, C₁₂ = 62.3, C₁₃ = 71.1, C₃₃ = 117, C₄₄ = 61.6, C₆₆ = 57.7.", "A polycrystal, by Hill's mean: bulk modulus 88.6 GPa, shear modulus 45.5 GPa, Young's modulus 117 GPa, Poisson's ratio 0.28.", "Held at the hybrid's lattice and not its own, and with its atoms relaxed, r²SCAN gives a bulk modulus of 86.9 GPa and a shear modulus of 42.6 GPa."]}, "run_times": {"this_calculation": ["r²SCAN relaxation in a fixed cell for the elastic constants, 3 runs (8 atoms, 5×5×5 k-mesh): from 9 s (3 steps) to 13 s (4 steps) on 4 vCPUs (Intel Xeon), summing to 35 s.", "r²SCAN relaxation in a fixed cell for the elastic constants, 2 runs (8 atoms, 5×5×5 k-mesh, 5 steps): 7 to 41 s each on 16 vCPUs.", "r²SCAN0 relaxation in a fixed cell for the elastic constants, 4 runs (8 atoms, 32 k-points): from 8 s (2 steps) to 17 s (3 steps) on 16 vCPUs (AMD EPYC), summing to 48 s.", "r²SCAN single point for the elastic constants, 8 runs (8 atoms): from 6 s (32 k-points) to 12 s (5×5×5 k-mesh) on 4 vCPUs (Intel Xeon), summing to 67 s.", "Together these used 32 vCPU-minutes."]}}